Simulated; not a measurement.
{"formula": "TaWIr2", "space_group": "P4/mmm", "property": "plasma frequency and Fermi velocity", "method": {"name": "r²SCAN", "program": "The DFT code and BoltzTraP2 26.3.1", "known_error": "In our tests on 28 metals, its plasma frequencies missed the measured ones by 13% in the median and were mostly too high, most of all in the magnets Fe and FeSn, at 1.7 and 2.6 times the measured."}, "notes": ["BoltzTraP2 interpolated the bands from 294 irreducible k-points. The sums over the Fermi surface are at 300 K, without spin–orbit coupling. The plasma frequency is Drude's, unscreened. All electrons are taken to have one mean free path λ, which isn't calculated. Correlations that make electrons heavier are left out."], "values": {"plasma_frequency_eV": 7.42, "rms_fermi_velocity_1e5_m_per_s": 7.23, "resistivity_times_mean_free_path_1e-16_ohm_m2": 6.88, "lowest_plasma_frequency_eV": 7.19, "highest_plasma_frequency_eV": 7.54, "resistivity_times_mean_free_path_along_best_axis_1e-16_ohm_m2": 6.43, "resistivity_times_mean_free_path_along_worst_axis_1e-16_ohm_m2": 7.99}, "structure": {"cell": {"a": 3.969, "c": 3.892}, "sites": [["Ta", "1a", 0, 0, 0], ["W", "1c", 0.5, 0.5, 0], ["Ir", "2e", 0, 0.5, 0.5]], "relaxed_in": "r²SCAN", "starting_structure": "a calculated one from the Alexandria database"}, "ground_state": {"method": "r²SCAN", "program": "dft", "energy_above_hull_meV_per_atom": 67, "magnetic_order": "none"}, "notes_on_the_results": {"notes": ["The plasma frequency is 7.54 eV in the ab plane and 7.19 along c, with a root mean square of 7.42. On their own k-mesh, these sums have 0.62 states per eV and atom at the Fermi level.", "The resistivity times λ is 6.43 × 10⁻¹⁶ Ω m² in the ab plane and 7.99 along c, with a harmonic mean of 6.88."]}, "run_times": {"this_property": ["r²SCAN single point with band energies, 3 runs (4 atoms, 686 k-points): from 11 s (bands at 128 k-points) to 21 s (bands at 320 k-points) on 4 vCPUs (Intel Xeon), summing to 48 s.", "BoltzTraP2, band interpolation and Boltzmann transport, 2 runs (4 atoms, 6 bands): 11 s (128 irreducible k-points) and 12 s (294 irreducible k-points) on 4 vCPUs (Intel Xeon).", "Together these used 4.7 vCPU-minutes."]}}